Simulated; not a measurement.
{"material": "amorphous Sb₁₄Ga₁₀Te₅₉.₃Se₁₆.₇", "family": "chalcogenide glasses", "design": {"Ge": 0, "As": 0, "Sb": 14, "Si": 0, "Ga": 10, "chalcogens": {"Te": 78, "Se": 22}}, "nominal_atomic_percent": {"Sb": 14, "Ga": 10, "Te": 59.28, "Se": 16.72}, "method": "One small cell of this glass, which a learned potential quenched from the melt. r²SCAN-D3 in the DFT code relaxed the atoms without spin, in a cell whose volume the potential had set, and HSE06 was run on the result. A gap lies between a cell's highest filled and lowest empty levels at Γ. The gap without tail states leaves about four orbitals per hundred atoms out of each band. The formation energy is from the elements' crystals, with no correction. The quench is many orders of magnitude faster than any real melt's, and the glass has no hydrogen or pores, so a deposited film may be denser or lighter. This composition may crystallise or unmix when it is really melted. In tests r²SCAN-D3 lowered the potential's resting cells by 20 to 75 meV/atom, so the potential's structures are approximate. No glass with Sb and without Ge was compared with measurements. In such selenides this potential has given Sb four Se at 2.72 Å, where measured Ge–Ga–Sb–Se glasses have three at 2.58 Å, so this network may be its artefact.", "check_against_measurements": "None of these values has been checked against measurements.", "atoms_in_the_cell": {"Ga": 8, "Sb": 12, "Se": 14, "Te": 49}, "shows_crystalline_order": false, "formation_energy_ev_per_atom": -0.086, "r2scan_gap_ev": 0.583, "r2scan_gap_without_tail_states_ev": 1.002, "hse06_gap_ev": 0.832, "hse06_gap_without_tail_states_ev": 1.303, "relaxation": {"converged": true, "steps": 29, "energy_change_ev": -3.869, "largest_force_left_ev_per_angstrom": 0.054}, "structure_from_the_learned_potential": {"cubic_cell_side_angstrom": 14.053, "positions_angstrom": {"Ga": [[5.568, 11.574, 0.754], [9.937, 0.225, 5.613], [4.369, 9.247, 8.03], [4.178, 2.7, 11.401], [7.034, 13.978, 12.408], [8.216, 13.999, 2.407], [4.066, 1.629, 4.896], [9.602, 12.626, 9.041]], "Sb": [[7.449, 8.271, 1.391], [0.9, 4.522, 9.405], [4.749, 1.046, 1.019], [12.702, 13.34, 3.19], [7.909, 7.159, 8.496], [10.686, 13.863, 13.478], [6.505, 4.477, 1.246], [0.128, 6.663, 3.655], [1.799, 10.218, 13.605], [12.169, 1.474, 9.744], [2.165, 10.436, 3.751], [5.183, 6.642, 4.051]], "Se": [[13.2, 5.529, 5.79], [10.555, 1.84, 11.76], [8.68, 1.63, 4.082], [7.697, 10.633, 0.3], [3.84, 9.898, 1.162], [2.166, 9.044, 9.02], [12.244, 0.705, 5.275], [2.369, 7.915, 4.493], [5.066, 2.819, 2.966], [9.36, 11.953, 5.301], [4.717, 6.331, 1.4], [7.961, 1.149, 0.282], [4.901, 12.947, 12.903], [4.011, 3.227, 13.71]], "Te": [[11.964, 5.076, 11.906], [6.206, 10.018, 9.809], [10.669, 3.425, 2.333], [10.243, 8.091, 10.025], [12.172, 12.012, 8.813], [4.938, 8.685, 11.87], [6.273, 9.214, 3.916], [8.684, 4.448, 7.943], [0.731, 6.67, 7.432], [5.922, 12.859, 3.034], [10.206, 12.269, 2.19], [1.095, 2.369, 7.533], [2.062, 0.247, 1.454], [1.554, 4.249, 3.099], [12.39, 9.539, 4.592], [0.597, 4.305, 0.494], [6.646, 1.921, 10.604], [2.457, 0.766, 10.904], [10.117, 8.319, 2.47], [13.277, 12.864, 12.713], [2.158, 11.425, 9.954], [11.233, 8.991, 14.035], [11.35, 8.795, 7.242], [4.858, 0.115, 8.673], [6.499, 6.238, 11.528], [6.182, 0.784, 6.289], [9.221, 7.624, 5.953], [14.039, 10.105, 1.77], [5.086, 6.827, 7.263], [12.196, 5.534, 1.175], [2.178, 13.982, 4.192], [1.657, 7.359, 13.344], [3.706, 4.946, 10.163], [0.345, 2.316, 11.703], [4.457, 10.98, 6.029], [2.581, 12.761, 7.411], [2.971, 3.742, 6.077], [9.461, 1.028, 8.123], [8.803, 12.21, 11.543], [12.307, 10.698, 11.286], [0.33, 11.03, 5.901], [8.327, 3.958, 11.826], [13.809, 7.116, 11.374], [9.054, 7.554, 12.694], [12.427, 1.489, 1.313], [6.128, 3.788, 7.127], [11.828, 4.31, 9.163], [8.018, 11.299, 7.427], [7.807, 5.454, 3.579]]}}, "structure_relaxed_by_dft": {"cubic_cell_side_angstrom": 14.053, "positions_angstrom": {"Ga": [[5.632, 11.404, 0.775], [9.935, 0.24, 5.618], [3.952, 9.382, 8.011], [4.118, 2.704, 11.594], [7.071, 13.867, 12.452], [8.282, 13.985, 2.383], [4.005, 1.499, 4.733], [9.436, 12.693, 9.095]], "Sb": [[7.976, 8.337, 1.822], [0.658, 4.394, 9.207], [4.889, 1.006, 1.044], [12.666, 13.308, 3.279], [7.069, 7.503, 8.758], [10.846, 13.987, 13.462], [6.835, 4.477, 1.034], [0.479, 6.577, 3.245], [1.854, 10.209, 13.656], [11.917, 1.462, 9.663], [2.019, 10.428, 3.67], [5.455, 6.5, 3.787]], "Se": [[13.584, 5.358, 5.432], [10.464, 2.039, 11.714], [8.796, 1.63, 4.001], [7.826, 10.55, 0.416], [3.853, 9.776, 1.231], [1.724, 9.401, 8.9], [12.275, 0.618, 5.427], [2.471, 7.895, 4.276], [5.219, 2.644, 3.066], [9.249, 11.967, 5.335], [5.346, 6.625, 1.119], [8.004, 1.143, 0.253], [5.034, 12.662, 12.871], [4.044, 3.497, 13.845]], "Te": [[12.071, 4.829, 11.957], [5.71, 10.287, 9.771], [10.89, 3.25, 2.137], [10.332, 8.075, 9.98], [11.927, 11.819, 8.651], [4.747, 8.862, 11.915], [6.489, 9.12, 4.141], [8.46, 5.003, 8.144], [0.348, 6.909, 7.28], [5.903, 12.921, 2.94], [10.232, 12.205, 2.224], [1.193, 2.193, 7.437], [2.142, 0.08, 1.178], [1.673, 4.073, 2.972], [12.808, 8.682, 5.68], [1.346, 3.893, 0.217], [6.515, 1.849, 10.81], [2.403, 0.716, 11.396], [10.709, 8.351, 2.815], [13.284, 12.905, 12.414], [1.912, 11.788, 9.793], [11.518, 8.687, 0.156], [10.415, 9.286, 7.462], [4.737, 0.397, 8.904], [5.678, 6.321, 11.368], [6.068, 0.789, 6.418], [8.955, 7.034, 6.254], [13.943, 10.309, 1.634], [4.762, 7.027, 7.211], [12.491, 5.084, 0.724], [1.992, 13.997, 3.982], [1.705, 7.258, 13.455], [3.748, 4.769, 10.005], [0.256, 2.592, 11.492], [4.221, 11.122, 6.023], [2.554, 12.999, 7.307], [3.119, 3.623, 6.119], [9.361, 1.085, 8.114], [8.977, 12.251, 11.629], [12.233, 10.633, 11.159], [14.021, 11.089, 5.661], [8.796, 4.987, 13.046], [13.879, 7.041, 11.41], [9.101, 7.721, 12.847], [12.815, 1.369, 1.326], [6.035, 3.61, 6.999], [11.926, 4.104, 8.665], [7.869, 11.367, 7.455], [8.099, 5.383, 3.406]]}}, "run_times": ["a learned potential's quench at 0.5 K/ps in LAMMPS, 4 melts to a run, 4 runs (400 to 401 atoms): 5,870 to 5,955 s each on 4 vCPUs (AMD EPYC).", "a learned potential's quench of 6 small cells in LAMMPS (83 atoms): 280 s on 4 vCPUs (AMD EPYC).", "r²SCAN-D3 relaxation, 6 runs (77 to 83 atoms): 242 to 590 s each on 16 vCPUs (AMD EPYC, Intel Xeon).", "r²SCAN-D3 single point, 6 runs (77 to 83 atoms): 12 to 34 s each on 16 vCPUs (AMD EPYC, Intel Xeon).", "HSE06 single point, 6 runs (77 to 83 atoms): 27 to 60 s each on 16 vCPUs (AMD EPYC, Intel Xeon)."]}